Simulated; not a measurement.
{"formula": "C9H20Cl4N4O2Si", "space_group": "P2_1", "property": "refractive index and optical absorption", "method": {"name": "r²SCAN+rVV10 by independent particles, moved to HSE06's gap, without excitons, local fields, phonons or spin–orbit coupling", "program": "dft", "known_error": "In our tests on three crystals of molecules or rare-gas atoms the refractive index was 6 to 9% too high, partly because their relaxed cells are denser than the measured ones."}, "notes": ["The onsets rest on HSE06's gap, which is too narrow in such crystals, and leave out excitons, which lower a real edge and so take back much of that error, or reverse it. In our two tests, that gap lay 0.3 and 0.4 eV above the measured edge of absorption.", "Coordinates of k are in the reciprocal axes of the conventional cell.", "The remaining notes are on the crystal's structure and ground state.", "In a crystal of molecules, the gap in r²SCAN+rVV10 was typically 35 to 45% narrower than by G₀W₀ in our tests."], "caution": "The crystal's structure or ground state is in some doubt; see the notes after the results.", "values": {"refractive_index_at_long_wavelengths": 1.64, "electronic_permittivity": 2.68, "refractive_index_at_589_nm": 1.66, "refractive_index_at_589_nm_by_polarisation": {"at 27° from a": 1.62, "along b": 1.65, "at 17° from c": 1.69}, "birefringence_at_long_wavelengths": 0.067, "birefringence_at_589_nm": 0.071, "abbe_number": 52, "onset_of_direct_absorption_at_1_per_μm_eV": 5.3, "onset_above_band_gap_eV": 0.22, "onset_of_direct_absorption_at_10_per_μm_eV": 6.98, "direct_absorption_at_589_nm_per_μm": 0, "efficiency_of_an_ideal_solar_cell_0.5_μm_thick_by_direct_absorption_percent": 0.0}, "structure": {"cell": {"a": 6.032, "b": 21.054, "c": 6.543, "beta": 99.34}, "sites": [["N", "2a", 0.0093, 0, 0.2825], ["N", "2a", 0.0363, 0.2321, 0.4331], ["N", "2a", 0.1226, 0.4872, 0.5534], ["N", "2a", 0.0937, 0.2947, 0.3614], ["H", "2a", -0.06, 0.3552, 0.1221], ["H", "2a", 0.146, 0.775, 0.9028], ["H", "2a", 0.0782, 0.5832, 0.4712], ["H", "2a", 0.1048, 0.9259, 0.6205], ["H", "2a", 0.1226, 0.0295, 0.6674], ["H", "2a", 0.0898, 0.6988, 0.3149], ["H", "2a", 0.1582, 0.5319, 0.2746], ["H", "2a", 0.115, 0.9629, 0.033], ["H", "2a", 0.1745, 0.4222, 0.3263], ["H", "2a", 0.2443, 0.8246, 0.7151], ["H", "2a", 0.2467, 0.2567, 0.1206], ["H", "2a", 0.3922, 0.5443, 0.6859], ["H", "2a", 0.4108, 0.4642, 0.773], ["H", "2a", 0.4624, 0.2821, 0.7317], ["H", "2a", 0.3436, 0.3338, 0.2105], ["H", "2a", 0.4932, 0.3552, 0.8692], ["H", "2a", 0.4621, 0.4838, 0.5152], ["H", "2a", 0.4258, 0.2646, 0.3629], ["H", "2a", 0.4591, 0.5594, 0.0731], ["H", "2a", 0.5401, 0.3516, 0.6101], ["Si", "2a", 0.1359, 0.3534, 0.6304], ["C", "2a", 0.1028, 0.8139, 0.7935], ["C", "2a", 0.0536, 0.5373, 0.3946], ["C", "2a", 0.032, 0.7395, 0.3935], ["C", "2a", 0.0725, 0.4234, 0.4503], ["C", "2a", 0.0176, 0.9534, 0.1569], ["C", "2a", 0.367, 0.495, 0.6388], ["C", "2a", 0.291, 0.287, 0.2567], ["C", "2a", 0.4351, 0.3334, 0.7183], ["C", "2a", 0.5031, 0.6097, 0.0703], ["O", "2a", 0.0706, 0.3968, 0.8433], ["O", "2a", 0.0375, 0.7949, 0.2988], ["Cl", "2a", 0.241, 0.1154, 0.0273], ["Cl", "2a", 0.2892, 0.6522, 0.9077], ["Cl", "2a", 0.4647, 0.1379, 0.6705], ["Cl", "2a", 0.471, 0.9518, 0.8331]], "relaxed_in": "r²SCAN+rVV10", "starting_structure": "a measured one from the Crystallography Open Database"}, "ground_state": {"method": "r²SCAN+rVV10", "program": "dft", "energy_above_hull_meV_per_atom": 410, "magnetic_order": "none"}, "notes_on_the_results": {"notes": ["Every transition is moved up by 1.13 eV, which makes the least direct gap 5.17 eV, as in HSE06. The band gap in HSE06 is 5.09 eV, and without phonons nothing is absorbed between the two.", "The transition across r²SCAN+rVV10's least direct gap, at the zone-boundary point k = (0, 0, 0.5), is forbidden or nearly so: its Kane energy 2|p|²/m is under 0.01 eV. The first transition at that point whose mean Kane energy is 1 eV or more lies 2.02 eV higher.", "Some polarisation reaches 1 per μm at 5.26 eV, and at 6.08 eV all of them do, a spread of 0.82 eV. The first polarisation lies along b and the last at 19° from a, 90° apart. In between, the strongest absorption falls back to 0.00 per μm, at 5.66 eV.", "Up to 12 eV, the mean ε₂, smoothed by 0.1 eV, has peaks of 2.2 at 7.3 eV, 1.9 at 8.6 eV, 2.6 at 9.7 eV and 3.9 at 11.4 eV.", "The remaining notes are on the crystal's structure and ground state.", "The crystal's relaxation moved far from the starting structure.", "Its volume ends 7% smaller than in the measured structure from which it began. The calculation leaves out thermal and zero-point expansion."]}, "run_times": {"this_property": ["HSE06 single point with band energies (80 atoms, 9 k-points, bands at 7 k-points): 31 s on 32 vCPUs (AMD EPYC).", "r²SCAN+rVV10 single point with independent-particle optics (80 atoms, 24 k-points, 12-point k-mesh for the optics, 316 bands, k·p interpolation between the k-points): 90 s on 16 vCPUs (Intel Xeon).", "r²SCAN+rVV10 single point with independent-particle optics (80 atoms, 24 k-points, 1 k-point for the optics, 122 empty bands): 47 s on 16 vCPUs (AMD EPYC).", "Together these used 53 vCPU-minutes."]}}